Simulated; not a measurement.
{"series": "A film of a tetragonal (P4mm) perovskite-type crystal (001), 16 cation planes thick, ending in BO₂ below and AO above, at the polar bulk's lattice, between TiN(001) electrodes", "what_changes": "the film", "about": "These values are gathered from the members' own records, and the series may have further members that aren't given here. A pair of members is compared in the methods that have both. The methods disagree on it if two put it in opposite orders, each by more than any stated margin, and it's otherwise too close to tell if one is within that margin. Signs are counted likewise. A percentage is null where the mean size is within the margin. Agreement between methods doesn't show that they're right.", "quantities": [{"quantity": "the electron barrier at the top electrode, with the polarisation pointing towards it, with HSE06's band edges, in eV", "methods_and_checks": ["Each is a shorted, periodic stack at 0 K, relaxed in r²SCAN+rVV10 in VASP from one domain, with interfaces that the learned potential PET-MAD proposed. The other methods are single points on that structure. The electrodes are strained onto the film, by amounts and in cells that can differ between members. An alloy is one ordered arrangement. A stack with an electrode of pure Fe, Co or Ni has collinear spin, and any other has no spin, even if it's magnetic. A barrier is the distance from the Fermi level to the film's band edge, extrapolated to its outermost cations along the straight line of the electrostatic potential at its middle's atoms, whose slope is the field. In a polar (001) fluorite that line is fitted with a tail from each face, which falls to 31% a plane, so its field is the one that the middle would have without the faces' distortions. The values with HSE06's edges are r²SCAN+rVV10's, moved by HSE06's shift of the edge in the film's bulk, so for one bulk their changes are r²SCAN+rVV10's own. These ideal interfaces miss our marks against measured ones, which are rough, oxidised and full of defects. Our 52 barriers with HSE06's edges are a mean of 0.6 eV (28%) off, counting three that we couldn't calculate as wholly wrong, and their changes between electrodes 0.47 eV (94%), with 71% of signs right. In GaN the Fermi level always came out too near the valence band, by up to 1.2 eV. In our own tests, HSE06 in the whole stack differed from its edges alone by a mean of 0.15 eV, and by up to 0.7 (25%). An electrode twice as thick moved two stacks' barriers by up to 0.07 eV (3%), and Quantum ESPRESSO matched VASP's PBEsol barriers to a mean of 0.01 eV (under 1%). Faces of nearly the same energy can have very different barriers, and the search can miss a lower one. Between HfO₂, Hf₀.₅Zr₀.₅O₂ and ZrO₂ on one electrode, beyond the usual shift between those films, 30% of the barriers differed by over 0.25 eV (14% of their mean), and the worst by 2.5 eV, which can reverse the change on switching. So such a difference may come from the face that was found, and not from the film or electrode."]}, {"quantity": "the electron barrier at the top electrode, with the polarisation pointing towards it, in eV", "methods_and_checks": ["Each is a shorted, periodic stack at 0 K, relaxed in r²SCAN+rVV10 in VASP from one domain, with interfaces that the learned potential PET-MAD proposed. The other methods are single points on that structure. The electrodes are strained onto the film, by amounts and in cells that can differ between members. An alloy is one ordered arrangement. A stack with an electrode of pure Fe, Co or Ni has collinear spin, and any other has no spin, even if it's magnetic. A barrier is the distance from the Fermi level to the film's band edge, extrapolated to its outermost cations along the straight line of the electrostatic potential at its middle's atoms, whose slope is the field. In a polar (001) fluorite that line is fitted with a tail from each face, which falls to 31% a plane, so its field is the one that the middle would have without the faces' distortions. These ideal interfaces miss our marks against measured ones, which are rough, oxidised and full of defects. Our 52 barriers with HSE06's edges are a mean of 0.6 eV (28%) off, counting three that we couldn't calculate as wholly wrong, and their changes between electrodes 0.47 eV (94%), with 71% of signs right. In GaN the Fermi level always came out too near the valence band, by up to 1.2 eV. In our own tests, HSE06 in the whole stack differed from its edges alone by a mean of 0.15 eV, and by up to 0.7 (25%). An electrode twice as thick moved two stacks' barriers by up to 0.07 eV (3%), and Quantum ESPRESSO matched VASP's PBEsol barriers to a mean of 0.01 eV (under 1%). Faces of nearly the same energy can have very different barriers, and the search can miss a lower one. Between HfO₂, Hf₀.₅Zr₀.₅O₂ and ZrO₂ on one electrode, beyond the usual shift between those films, 30% of the barriers differed by over 0.25 eV (14% of their mean), and the worst by 2.5 eV, which can reverse the change on switching. So such a difference may come from the face that was found, and not from the film or electrode."], "members": [{"member": "BaTiO₃", "note": "Its cell has 16 Å², with an electrode strained by up to 6%. It has doubts on the k-mesh and a rough line-up. ", "PBEsol": -0.24, "LDA": -0.24, "RPBE": -0.22}, {"member": "PbTiO₃", "note": "Its cell has 15 Å², with an electrode strained by up to 8%. It has doubts on the k-mesh. ", "r²SCAN+rVV10": -0.27, "RPBE": -0.29}, {"member": "PbZr₀.₅Ti₀.₅O₃", "note": "Its cell has 32 Å², with an electrode strained by up to 6%. It has no rotation axis, so its faces can slide as they relax. It has doubts on the k-mesh, spin, a barrier that electrons in the film probably pin and a band edge that may pin a lower method. ", "r²SCAN+rVV10": 0.42, "PBEsol": 0.26, "TASK": 0.51}]}, {"quantity": "the electron barrier at the top electrode, with the polarisation pointing away from it, with HSE06's band edges, in eV", "methods_and_checks": ["Each is a shorted, periodic stack at 0 K, relaxed in r²SCAN+rVV10 in VASP from one domain, with interfaces that the learned potential PET-MAD proposed. The other methods are single points on that structure. The electrodes are strained onto the film, by amounts and in cells that can differ between members. An alloy is one ordered arrangement. A stack with an electrode of pure Fe, Co or Ni has collinear spin, and any other has no spin, even if it's magnetic. A barrier is the distance from the Fermi level to the film's band edge, extrapolated to its outermost cations along the straight line of the electrostatic potential at its middle's atoms, whose slope is the field. In a polar (001) fluorite that line is fitted with a tail from each face, which falls to 31% a plane, so its field is the one that the middle would have without the faces' distortions. The values with HSE06's edges are r²SCAN+rVV10's, moved by HSE06's shift of the edge in the film's bulk, so for one bulk their changes are r²SCAN+rVV10's own. These ideal interfaces miss our marks against measured ones, which are rough, oxidised and full of defects. Our 52 barriers with HSE06's edges are a mean of 0.6 eV (28%) off, counting three that we couldn't calculate as wholly wrong, and their changes between electrodes 0.47 eV (94%), with 71% of signs right. In GaN the Fermi level always came out too near the valence band, by up to 1.2 eV. In our own tests, HSE06 in the whole stack differed from its edges alone by a mean of 0.15 eV, and by up to 0.7 (25%). An electrode twice as thick moved two stacks' barriers by up to 0.07 eV (3%), and Quantum ESPRESSO matched VASP's PBEsol barriers to a mean of 0.01 eV (under 1%). Faces of nearly the same energy can have very different barriers, and the search can miss a lower one. Between HfO₂, Hf₀.₅Zr₀.₅O₂ and ZrO₂ on one electrode, beyond the usual shift between those films, 30% of the barriers differed by over 0.25 eV (14% of their mean), and the worst by 2.5 eV, which can reverse the change on switching. So such a difference may come from the face that was found, and not from the film or electrode."]}, {"quantity": "the electron barrier at the top electrode, with the polarisation pointing away from it, in eV", "methods_and_checks": ["Each is a shorted, periodic stack at 0 K, relaxed in r²SCAN+rVV10 in VASP from one domain, with interfaces that the learned potential PET-MAD proposed. The other methods are single points on that structure. The electrodes are strained onto the film, by amounts and in cells that can differ between members. An alloy is one ordered arrangement. A stack with an electrode of pure Fe, Co or Ni has collinear spin, and any other has no spin, even if it's magnetic. A barrier is the distance from the Fermi level to the film's band edge, extrapolated to its outermost cations along the straight line of the electrostatic potential at its middle's atoms, whose slope is the field. In a polar (001) fluorite that line is fitted with a tail from each face, which falls to 31% a plane, so its field is the one that the middle would have without the faces' distortions. These ideal interfaces miss our marks against measured ones, which are rough, oxidised and full of defects. Our 52 barriers with HSE06's edges are a mean of 0.6 eV (28%) off, counting three that we couldn't calculate as wholly wrong, and their changes between electrodes 0.47 eV (94%), with 71% of signs right. In GaN the Fermi level always came out too near the valence band, by up to 1.2 eV. In our own tests, HSE06 in the whole stack differed from its edges alone by a mean of 0.15 eV, and by up to 0.7 (25%). An electrode twice as thick moved two stacks' barriers by up to 0.07 eV (3%), and Quantum ESPRESSO matched VASP's PBEsol barriers to a mean of 0.01 eV (under 1%). Faces of nearly the same energy can have very different barriers, and the search can miss a lower one. Between HfO₂, Hf₀.₅Zr₀.₅O₂ and ZrO₂ on one electrode, beyond the usual shift between those films, 30% of the barriers differed by over 0.25 eV (14% of their mean), and the worst by 2.5 eV, which can reverse the change on switching. So such a difference may come from the face that was found, and not from the film or electrode."]}, {"quantity": "the upward polarisation in the film's middle, as a share of the bulk's at the same strain, after relaxing from the upward state", "methods_and_checks": ["Each is a shorted, periodic stack at 0 K, relaxed in r²SCAN+rVV10 in VASP from one domain, with interfaces that the learned potential PET-MAD proposed. The other methods are single points on that structure. The electrodes are strained onto the film, by amounts and in cells that can differ between members. An alloy is one ordered arrangement. A stack with an electrode of pure Fe, Co or Ni has collinear spin, and any other has no spin, even if it's magnetic. The barriers' changes on switching also miss our mark. Eight are a mean of 0.7 eV (130%) from measured ones, which is worse than guessing no change. SrRuO₃'s screening length on BaTiO₃ is 2.1 and 3.4 times two measured ones. An electrode twice as thick moved two stacks' changes by 0.05 eV (14 and 10%). Faces of nearly the same energy can have very different barriers, and the search can miss a lower one. Between HfO₂, Hf₀.₅Zr₀.₅O₂ and ZrO₂ on one electrode, beyond the usual shift between those films, 30% of the barriers differed by over 0.25 eV (14% of their mean), and the worst by 2.5 eV, which can reverse the change on switching. So such a difference may come from the face that was found, and not from the film or electrode."], "members": [{"member": "BaTiO₃", "note": "Its cell has 16 Å², with an electrode strained by up to 6%. It has doubts on the k-mesh and a rough line-up. ", "r²SCAN+rVV10": 0.84}, {"member": "KNbO₃", "note": "Its cell has 16 Å², with an electrode strained by up to 6%. Polarised upwards: Its polar displacements reverse part of the way across, and point inwards on both sides, so its polarisation and field are only means over two opposed domains. It has doubts on the k-mesh and a rough line-up. "}, {"member": "PbTiO₃", "note": "Its cell has 15 Å², with an electrode strained by up to 8%. It has doubts on the k-mesh. ", "r²SCAN+rVV10": 0.94}, {"member": "PbZr₀.₅Ti₀.₅O₃", "note": "Its cell has 32 Å², with an electrode strained by up to 6%. It has no rotation axis, so its faces can slide as they relax. It has doubts on the k-mesh, spin, a barrier that electrons in the film probably pin and a band edge that may pin a lower method. ", "r²SCAN+rVV10": 1.01}]}, {"quantity": "the downward polarisation in the film's middle, as a share of the bulk's at the same strain, after relaxing from the downward state", "methods_and_checks": ["Each is a shorted, periodic stack at 0 K, relaxed in r²SCAN+rVV10 in VASP from one domain, with interfaces that the learned potential PET-MAD proposed. The other methods are single points on that structure. The electrodes are strained onto the film, by amounts and in cells that can differ between members. An alloy is one ordered arrangement. A stack with an electrode of pure Fe, Co or Ni has collinear spin, and any other has no spin, even if it's magnetic. The barriers' changes on switching also miss our mark. Eight are a mean of 0.7 eV (130%) from measured ones, which is worse than guessing no change. SrRuO₃'s screening length on BaTiO₃ is 2.1 and 3.4 times two measured ones. An electrode twice as thick moved two stacks' changes by 0.05 eV (14 and 10%). Faces of nearly the same energy can have very different barriers, and the search can miss a lower one. Between HfO₂, Hf₀.₅Zr₀.₅O₂ and ZrO₂ on one electrode, beyond the usual shift between those films, 30% of the barriers differed by over 0.25 eV (14% of their mean), and the worst by 2.5 eV, which can reverse the change on switching. So such a difference may come from the face that was found, and not from the film or electrode."], "members": [{"member": "BaTiO₃", "note": "Its cell has 16 Å², with an electrode strained by up to 6%. It has doubts on the k-mesh and a rough line-up. ", "r²SCAN+rVV10": 0.98}, {"member": "KNbO₃", "note": "Its cell has 16 Å², with an electrode strained by up to 6%. Polarised upwards: Its polar displacements reverse part of the way across, and point inwards on both sides, so its polarisation and field are only means over two opposed domains. It has doubts on the k-mesh and a rough line-up. ", "r²SCAN+rVV10": 0.94}, {"member": "PbTiO₃", "note": "Its cell has 15 Å², with an electrode strained by up to 8%. It has doubts on the k-mesh. ", "r²SCAN+rVV10": 0.92}, {"member": "PbZr₀.₅Ti₀.₅O₃", "note": "Its cell has 32 Å², with an electrode strained by up to 6%. It has no rotation axis, so its faces can slide as they relax. It has doubts on the k-mesh, spin, a barrier that electrons in the film probably pin and a band edge that may pin a lower method. ", "r²SCAN+rVV10": 0.96}]}, {"quantity": "the top electrode's electron barrier with the polarisation pointing away from it, less that with it pointing towards it, in eV", "methods_and_checks": ["Each is a shorted, periodic stack at 0 K, relaxed in r²SCAN+rVV10 in VASP from one domain, with interfaces that the learned potential PET-MAD proposed. The other methods are single points on that structure. The electrodes are strained onto the film, by amounts and in cells that can differ between members. An alloy is one ordered arrangement. A stack with an electrode of pure Fe, Co or Ni has collinear spin, and any other has no spin, even if it's magnetic. A barrier is the distance from the Fermi level to the film's band edge, extrapolated to its outermost cations along the straight line of the electrostatic potential at its middle's atoms, whose slope is the field. In a polar (001) fluorite that line is fitted with a tail from each face, which falls to 31% a plane, so its field is the one that the middle would have without the faces' distortions. A cubic electrode on a perovskite starts from one registry in both polarities, and otherwise each polarity has its own lowest interfaces. A change in their bonding can outweigh the imperfect screening, and reverse the sign. The barriers' changes on switching also miss our mark. Eight are a mean of 0.7 eV (130%) from measured ones, which is worse than guessing no change. SrRuO₃'s screening length on BaTiO₃ is 2.1 and 3.4 times two measured ones. An electrode twice as thick moved two stacks' changes by 0.05 eV (14 and 10%). Faces of nearly the same energy can have very different barriers, and the search can miss a lower one. Between HfO₂, Hf₀.₅Zr₀.₅O₂ and ZrO₂ on one electrode, beyond the usual shift between those films, 30% of the barriers differed by over 0.25 eV (14% of their mean), and the worst by 2.5 eV, which can reverse the change on switching. So such a difference may come from the face that was found, and not from the film or electrode."]}, {"quantity": "the top electrode's effective screening length, in Å", "methods_and_checks": ["Each is a shorted, periodic stack at 0 K, relaxed in r²SCAN+rVV10 in VASP from one domain, with interfaces that the learned potential PET-MAD proposed. The other methods are single points on that structure. The electrodes are strained onto the film, by amounts and in cells that can differ between members. An alloy is one ordered arrangement. A stack with an electrode of pure Fe, Co or Ni has collinear spin, and any other has no spin, even if it's magnetic. A barrier is the distance from the Fermi level to the film's band edge, extrapolated to its outermost cations along the straight line of the electrostatic potential at its middle's atoms, whose slope is the field. In a polar (001) fluorite that line is fitted with a tail from each face, which falls to 31% a plane, so its field is the one that the middle would have without the faces' distortions. The effective screening length is ε₀ times the barrier's change on switching, over the displacement field's. A cubic electrode on a perovskite starts from one registry in both polarities, and otherwise each polarity has its own lowest interfaces. A change in their bonding can outweigh the imperfect screening, and reverse the sign. The barriers' changes on switching also miss our mark. Eight are a mean of 0.7 eV (130%) from measured ones, which is worse than guessing no change. SrRuO₃'s screening length on BaTiO₃ is 2.1 and 3.4 times two measured ones. An electrode twice as thick moved two stacks' changes by 0.05 eV (14 and 10%). Faces of nearly the same energy can have very different barriers, and the search can miss a lower one. Between HfO₂, Hf₀.₅Zr₀.₅O₂ and ZrO₂ on one electrode, beyond the usual shift between those films, 30% of the barriers differed by over 0.25 eV (14% of their mean), and the worst by 2.5 eV, which can reverse the change on switching. So such a difference may come from the face that was found, and not from the film or electrode."]}, {"quantity": "the built-in voltage, as the top's electron barrier less the bottom's at no displacement field, in V", "methods_and_checks": ["Each is a shorted, periodic stack at 0 K, relaxed in r²SCAN+rVV10 in VASP from one domain, with interfaces that the learned potential PET-MAD proposed. The other methods are single points on that structure. The electrodes are strained onto the film, by amounts and in cells that can differ between members. An alloy is one ordered arrangement. A stack with an electrode of pure Fe, Co or Ni has collinear spin, and any other has no spin, even if it's magnetic. A barrier is the distance from the Fermi level to the film's band edge, extrapolated to its outermost cations along the straight line of the electrostatic potential at its middle's atoms, whose slope is the field. In a polar (001) fluorite that line is fitted with a tail from each face, which falls to 31% a plane, so its field is the one that the middle would have without the faces' distortions. The four built-in voltages that we checked against measurements were a mean of 1.3 V (about 190%) off, and two had the wrong sign. Faces of nearly the same energy can have very different barriers, and the search can miss a lower one. Between HfO₂, Hf₀.₅Zr₀.₅O₂ and ZrO₂ on one electrode, beyond the usual shift between those films, 30% of the barriers differed by over 0.25 eV (14% of their mean), and the worst by 2.5 eV, which can reverse the change on switching. So such a difference may come from the face that was found, and not from the film or electrode."], "members": [{"member": "BaTiO₃", "note": "Its cell has 16 Å², with an electrode strained by up to 6%. It has doubts on the k-mesh and a rough line-up. "}, {"member": "PbTiO₃", "note": "Its cell has 15 Å², with an electrode strained by up to 8%. It has doubts on the k-mesh. "}, {"member": "PbZr₀.₅Ti₀.₅O₃", "note": "Its cell has 32 Å², with an electrode strained by up to 6%. It has no rotation axis, so its faces can slide as they relax. It has doubts on the k-mesh, spin, a barrier that electrons in the film probably pin and a band edge that may pin a lower method. "}]}, {"quantity": "the energy polarised upwards less downwards, in J/m²", "methods_and_checks": ["Each is a shorted, periodic stack at 0 K, relaxed in r²SCAN+rVV10 in VASP from one domain, with interfaces that the learned potential PET-MAD proposed. The other methods are single points on that structure. The electrodes are strained onto the film, by amounts and in cells that can differ between members. An alloy is one ordered arrangement. A stack with an electrode of pure Fe, Co or Ni has collinear spin, and any other has no spin, even if it's magnetic. These energies have no measured values to be checked against. Faces of nearly the same energy can have very different barriers, and the search can miss a lower one. Between HfO₂, Hf₀.₅Zr₀.₅O₂ and ZrO₂ on one electrode, beyond the usual shift between those films, 30% of the barriers differed by over 0.25 eV (14% of their mean), and the worst by 2.5 eV, which can reverse the change on switching. So such a difference may come from the face that was found, and not from the film or electrode."], "members": [{"member": "BaTiO₃", "note": "Its cell has 16 Å², with an electrode strained by up to 6%. It has doubts on the k-mesh and a rough line-up. ", "r²SCAN+rVV10": 1.01, "PBEsol": 0.89, "LDA": 0.82, "RPBE": 1.16}, {"member": "PbTiO₃", "note": "Its cell has 15 Å², with an electrode strained by up to 8%. It has doubts on the k-mesh. ", "r²SCAN+rVV10": 1.89, "PBEsol": 1.75, "LDA": 1.98, "RPBE": 1.36}, {"member": "PbZr₀.₅Ti₀.₅O₃", "note": "Its cell has 32 Å², with an electrode strained by up to 6%. It has no rotation axis, so its faces can slide as they relax. It has doubts on the k-mesh, spin, a barrier that electrons in the film probably pin and a band edge that may pin a lower method. ", "r²SCAN+rVV10": 0.64, "PBEsol": 0.61, "LDA": 0.81}]}]}